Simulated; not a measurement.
{"formula": "TiO", "space_group": "C2/m", "property": "phonon spectrum", "method": {"name": "harmonic phonons by finite displacements in r²SCAN+U", "program": "The DFT code for the forces and phonopy 4.13 for the interpolation, with our own scripts for the force constants and sums", "known_error": "In our tests on crystals that r²SCAN makes magnetic metals, the highest optical frequency at Γ, without any longitudinal shift, was typically 4% from the measured one and at worst 19% (12 crystals), but it gave a stable ferromagnet (hcp Co) a large imaginary mode in two programs."}, "notes": ["The force constants are from frozen waves at 14 distinct wavevectors, on a superlattice that is at least 14 Å across.", "The k-mesh stands for a supercell 43 Å across, and not the 48 or more that we aim at in a metal, to keep within our limits on one calculation's memory and time.", "The electrons are smeared by 0.15 eV, which weakens any anomaly that comes from the Fermi surface.", "The sums over the modes are given whether or not the crystal survives to each temperature, and leave out anharmonicity, thermal expansion, the electrons' part and the spins' part.", "The k-points can move a metal's low modes far: in our tests a denser mesh raised one by half in one metal, and made a large imaginary one real in another.", "The spectrum is that of this magnetic state, and weak moments that the real metal lacks could hide an instability.", "An instability that the Fermi surface causes between the calculated wavevectors could be missed, as could a weak one to a uniform strain.", "The Debye temperature is that of a Debye spectrum with the same mean frequency, and can lie far from the usual one, which rests on the sound waves.", "The dispersion's lines are in the reciprocal axes of the conventional cell, and run from Γ up to the wave that doubles the primitive cell. A point with * is interpolated, which is least sure for the lowest branches, and can make a real mode imaginary.", "Wavevectors q are in the reciprocal axes of the conventional cell.", "The remaining notes are on the crystal's structure and ground state.", "A real form can lie above another if it is made at high pressure or temperature. DFT can also misrank two forms, as r²SCAN puts rutile above anatase, and hcp Co above bcc.", "r²SCAN+U can choose the wrong magnetic order, or give one to a crystal that really has none.", "A U can give moments to a compound with one d electron that really has none, as it does the metal SrVO₃, and VO₂, whose ions really pair."], "caution": "Some of these results are doubtful; see the notes after them.", "structure": {"cell": {"a": 9.487, "b": 4.188, "c": 5.884, "beta": 107.88}, "sites": [["Ti", "2a", 0, 0, 0], ["Ti", "4i", 0.3375, 0, 0.6697], ["Ti", "4i", 0.3565, 0, 0.1693], ["O", "2d", 0, 0.5, 0.5], ["O", "4i", 0.1753, 0, 0.3234], ["O", "4i", 0.1778, 0, 0.8497]], "relaxed_in": "r²SCAN+U (U = 1.4 eV on Ti)", "starting_structure": "a measured one from the Crystallography Open Database"}, "values": {"has_imaginary_modes": false, "highest_frequency_cm-1": 595, "optical_frequencies_at_gamma_cm-1": [208, 219, 219, 229, 232, 248, 251, 255, 273, 286, 292, 315, 379, 396, 400, 441, 448, 451, 453, 454, 456, 476, 491, 508, 509, 515, 572], "frequencies_at_zone_boundary_cm-1": {"q = (0, 0, 1/2)": [101, 120, 127, 152, 154, 211, 215, 235, 243, 248, 262, 275, 293, 300, 309, 322, 414, 419, 432, 441, 446, 455, 458, 460, 477, 482, 494, 515, 516, 592], "q = (1, 0, 0)": [137, 142, 156, 181, 188, 206, 218, 231, 237, 257, 260, 269, 292, 295, 296, 328, 389, 403, 429, 434, 452, 452, 458, 466, 478, 481, 513, 522, 522, 579], "q = (1, 0, 1/2)": [151, 155, 162, 172, 209, 221, 224, 227, 233, 246, 259, 269, 276, 288, 294, 358, 397, 423, 426, 441, 446, 450, 460, 464, 473, 485, 490, 520, 522, 595], "q = (1/2, 1/2, 1/2)": [153, 184, 196, 208, 210, 220, 223, 232, 255, 275, 288, 294, 325, 331, 342, 347, 408, 411, 420, 430, 438, 448, 465, 469, 479, 486, 514, 516, 521, 591], "q = (1/2, 1/2, 0)": [159, 167, 168, 191, 204, 234, 234, 250, 263, 275, 292, 299, 307, 336, 341, 370, 386, 408, 428, 433, 446, 447, 456, 468, 488, 500, 511, 516, 529, 576]}, "dispersion_cm-1": {"(ζ, 0, 0)": {"ζ = 0": [0, 0, 0, 208, 219, 219, 229, 232, 248, 251, 255, 273, 286, 292, 315, 379, 396, 400, 441, 448, 451, 453, 454, 456, 476, 491, 508, 509, 515, 572], "ζ = 1/2": [83, 95, 146, 194, 204, 212, 224, 225, 234, 252, 264, 271, 283, 294, 311, 357, 390, 406, 441, 442, 449, 455, 456, 471, 473, 494, 508, 514, 519, 575], "ζ = 1": [137, 142, 156, 181, 188, 206, 218, 231, 237, 257, 260, 269, 292, 295, 296, 328, 389, 403, 429, 434, 452, 452, 458, 466, 478, 481, 513, 522, 522, 579]}, "(0, ζ, 0)": {"ζ = 0": [0, 0, 0, 208, 219, 219, 229, 232, 248, 251, 255, 273, 286, 292, 315, 379, 396, 400, 441, 448, 451, 453, 454, 456, 476, 491, 508, 509, 515, 572], "ζ = 1/2": [143, 162, 186, 197, 199, 230, 232, 248, 252, 283, 296, 298, 322, 331, 344, 365, 394, 402, 425, 428, 437, 453, 460, 473, 481, 503, 509, 517, 530, 576], "ζ = 1": [137, 142, 156, 181, 188, 206, 218, 231, 237, 257, 260, 269, 292, 295, 296, 328, 389, 403, 429, 434, 452, 452, 458, 466, 478, 481, 513, 522, 522, 579]}, "(0, 0, ζ)": {"ζ = 0": [0, 0, 0, 208, 219, 219, 229, 232, 248, 251, 255, 273, 286, 292, 315, 379, 396, 400, 441, 448, 451, 453, 454, 456, 476, 491, 508, 509, 515, 572], "ζ = 1/4*": [61, 72, 114, 172, 186, 203, 228, 236, 251, 255, 256, 270, 292, 293, 312, 353, 403, 414, 438, 445, 447, 455, 456, 457, 476, 488, 501, 513, 515, 582], "ζ = 1/2": [101, 120, 127, 152, 154, 211, 215, 235, 243, 248, 262, 275, 293, 300, 309, 322, 414, 419, 432, 441, 446, 455, 458, 460, 477, 482, 494, 515, 516, 592]}}, "density_of_states": {"bin_width_cm-1": 40, "percent_of_modes": [0, 0, 1, 4, 8, 12, 11, 10, 5, 3, 11, 14, 13, 3, 3]}, "mean_frequency_cm-1": 349, "mean_frequency_by_element_cm-1": {"Ti": 265, "O": 433}, "debye_temperature_of_the_mean_frequency_K": 669, "widest_gap_cm-1": 30, "branch_groups": [{"branches": 16, "range_cm-1": [0, 379], "kinetic_energy_percent": {"Ti": 83, "O": 17}}, {"branches": 13, "range_cm-1": [386, 542], "kinetic_energy_percent": {"O": 87, "Ti": 13}}, {"branches": 1, "range_cm-1": [572, 595], "kinetic_energy_percent": {"O": 90, "Ti": 10}}], "zero_point_energy_meV_per_atom": 64.9, "vibrational_free_energy_meV_per_atom": {"50 K": 65, "100 K": 64, "200 K": 58, "298 K": 44, "600 K": -35, "1000 K": -196}, "vibrational_entropy_J_per_K_mol_atoms": {"50 K": 0.4, "100 K": 2.6, "200 K": 10.0, "298 K": 17.0, "600 K": 32.2, "1000 K": 44.4}, "isochoric_heat_capacity_J_per_K_mol_atoms": {"50 K": 1.2, "100 K": 6.2, "200 K": 15.2, "298 K": 19.5, "600 K": 23.4, "1000 K": 24.4}, "isochoric_specific_heat_at_298_K_J_per_g_K": 0.611, "mean_on_site_force_constant_N_per_m": {"Ti": 223, "O": 186}, "rms_displacement_along_one_axis_at_298_K_Å": {"Ti": 0.06, "O": 0.067}, "rms_displacement_along_one_axis_at_0_K_Å": {"Ti": 0.039, "O": 0.052}, "rms_displacement_by_axis_at_298_K_Å": {"Ti": {"a": 0.058, "b": 0.059, "c": 0.062}, "O": {"a": 0.067, "b": 0.068, "c": 0.066}}}, "measured": ["Measured on TiO (phase not stated): Debye temperature 410 K.", "Measured on TiO (cubic, Fm-3m): Debye temperature 612 K.", "Measured: heat capacity 39.96 J/(mol K) (s-A (low-temperature), 298 K).", "Measured: standard entropy 34.7 J/(mol K) (monoclinic, 298 K)."], "ground_state": {"method": "r²SCAN+U", "program": "dft", "energy_above_hull_meV_per_atom": 19, "magnetic_order": "antiferromagnetic"}, "notes_on_the_results": {"notes": ["The zone's boundary is listed only where a wave doubles the cell. The softest mode there has 83% of its kinetic energy on Ti and 17% on O, and moves the atoms mostly along b. Ti moves furthest.", "It's calculated as a metal, without LO–TO splitting, so if the real crystal has a gap, the top of each band of modes may be too low.", "The forces are those of its calculated antiferromagnetic order at 0 K.", "The remaining notes are on the crystal's structure and ground state.", "Another structure of this formula, one from the Materials Project in space group P-62m, lies 6 meV per atom below the crystal.", "The lowest calculated mixture of competing phases rests on the fitted energy of Ti, with which that metal's compounds are usually off by 0.1 eV for each of its atoms, and seldom by over 0.3. Alloys and other metal-rich compounds of Ti are left out in r²SCAN+U, and one of them might lower the mixture."]}, "run_times": {"this_property": ["r²SCAN+U single point, 187 runs (spin-polarised): from 18 s (20 atoms, 288 k-points) to 7.9 min (80 atoms, 72 k-points) on 16 vCPUs, summing to 9.7 h.", "phonopy, phonon spectrum and thermal properties from given force constants (10 atoms): 3 s on 4 vCPUs (AMD EPYC).", "phonopy, phonon density of states from given force constants (10 atoms): 2 s on 4 vCPUs (AMD EPYC).", "phonopy, phonon dispersion from given force constants (10 atoms): 2 s on 4 vCPUs (Intel Xeon).", "Together these used 155 vCPU-hours."]}}